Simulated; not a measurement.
{"formula": "SrMgCdBr6", "space_group": "P-31c", "property": "refractive index and optical absorption", "method": {"name": "r²SCAN+rVV10 by independent particles, moved to HSE06's gap, without excitons, local fields, phonons or spin–orbit coupling", "program": "dft", "known_error": "In our tests on 54 crystals with direct gaps over 1.2 eV, it missed the refractive index measured below the gap by 3% on average, while Abbe numbers were about a quarter too high, and absorption near the edge was often only half the measured."}, "notes": ["The onsets rest on HSE06's gap, which is too narrow in such halides, and leave out excitons, which lower a real edge and so take back part of that error. In our tests on five, that gap lay from 1.5 eV under the measured edge of absorption to 0.3 above it.", "The remaining notes are on the crystal's structure and ground state.", "The gap of a halide in r²SCAN+rVV10 is typically 25 to 35% too narrow, by our tests."], "caution": "Some of these results are doubtful; see the notes after them.", "structure": {"cell": {"a": 6.965, "c": 13.101}, "sites": [["Sr", "2b", 0, 0, 0], ["Mg", "2c", "1/3", "2/3", 0.25], ["Cd", "2d", "2/3", "1/3", 0.25], ["Br", "12i", 0.0105, 0.3652, 0.1319]], "relaxed_in": "r²SCAN+rVV10", "starting_structure": "a calculated one from the Alexandria database"}, "values": {"refractive_index_at_long_wavelengths": 1.85, "electronic_permittivity": 3.41, "refractive_index_at_589_nm": 1.89, "refractive_index_at_589_nm_by_polarisation": {"across c": 1.89, "along c": 1.88}, "birefringence_at_long_wavelengths": 0.016, "birefringence_at_589_nm": 0.018, "abbe_number": 31, "onset_of_direct_absorption_at_1_per_μm_eV": 4.74, "onset_above_band_gap_eV": 0.05, "onset_of_direct_absorption_at_10_per_μm_eV": 5.18, "direct_absorption_at_589_nm_per_μm": 0, "efficiency_of_an_ideal_solar_cell_0.5_μm_thick_by_direct_absorption_percent": 0.0}, "ground_state": {"method": "r²SCAN+rVV10", "program": "dft", "energy_above_hull_meV_per_atom": 38, "magnetic_order": "none"}, "notes_on_the_results": {"notes": ["Every transition is moved up by 0.61 eV, which makes the least direct gap 4.69 eV, as in HSE06. That is also its band gap.", "The transition across r²SCAN+rVV10's least direct gap, at Γ, is allowed: its Kane energy 2|p|²/m is 2.96 eV, as a mean over polarisations (1.8 across c and 5.3 along c). That is summed over the 3 transitions within about 0.03 eV of the lowest. Another strong transition lies only 0.13 eV higher, and isn't counted.", "The polarisations' onsets lie close together: their spread, from where one reaches 1 per μm to where all do, is 0.06 eV.", "Up to 12 eV, the mean ε₂, smoothed by 0.1 eV, has peaks of 2.3 at 6.2 eV and 5.7 at 7.5 eV.", "Spin–orbit coupling, which is left out, narrows the least direct gap by 0.15 eV, and may move the onsets by as much."]}, "run_times": {"this_property": ["HSE06 single point with band energies (18 atoms, 12 k-points, bands at 5 k-points): 50 s on 16 vCPUs (Intel Xeon).", "r²SCAN+rVV10 single point with independent-particle optics (18 atoms, 48 k-points, 188 bands, k·p interpolation between the k-points): 2.1 min on 4 vCPUs (Intel Xeon).", "r²SCAN+rVV10 single point with independent-particle optics (18 atoms, 48 k-points, 1 k-point for the optics, 57 empty bands): 53 s on 4 vCPUs (Intel Xeon).", "Together these used 25 vCPU-minutes."]}}